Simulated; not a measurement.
{"formula": "MgVP2O7", "space_group": "P2_1/c", "property": "effective masses", "method": {"name": "r²SCAN+U without spin–orbit coupling or phonons, as the bare bands' conductivity masses, averaged over each edge's carriers at 300 K", "program": "The DFT code and BoltzTraP2 26.3.1"}, "notes": ["A carrier's mass is the harmonic mean over directions.", "The distance to the next band is the least at one k-point, among the states within 0.1 eV of the edge.", "The moments are held in their order, which a real crystal may have lost at 300 K. Another order, even of nearly the same energy, can halve or double a heavy mass.", "Values are capped at 50 mₑ. A heavier mass is only rough, and the interpolation's noise can make it far too light.", "These masses can depend strongly on the U, and with the same U two codes differed by a quarter in one of our tests. Real carriers in such a crystal may hop as small polarons, which are left out.", "The remaining notes are on the crystal's structure and ground state.", "In our tests on oxides, the gap in r²SCAN with a U missed measured ones by 0.5 eV on average, and was about as often too wide as too narrow.", "r²SCAN+U can choose the wrong magnetic order, or give one to a crystal that really has none."], "caution": "Some of these results are doubtful; see the notes after them.", "structure": {"cell": {"a": 7.021, "b": 8.442, "c": 9.075, "beta": 113.25}, "sites": [["Mg", "4e", 0.1936, 0.0573, 0.315], ["V", "4e", 0.2667, 0.075, 0.8949], ["P", "4e", 0.0293, 0.72, 0.9657], ["P", "4e", 0.4346, 0.7305, 0.2508], ["O", "4e", 0.0186, 0.0897, 0.6598], ["O", "4e", 0.0462, 0.617, 0.3994], ["O", "4e", 0.1219, 0.2229, 0.4511], ["O", "4e", 0.2491, 0.665, 0.0927], ["O", "4e", 0.3829, 0.2356, 0.3009], ["O", "4e", 0.3733, 0.6127, 0.7954], ["O", "4e", 0.4699, 0.6017, 0.3766]], "relaxed_in": "r²SCAN+U (U = 1 eV on V)", "starting_structure": "a calculated one from the Materials Project"}, "values": {"electron_mass_mₑ": 0.52, "electron_masses_by_direction_mₑ": {"at 7° from the normal to the ab plane": 0.54, "across that direction": 0.51}, "electron_density_of_states_mass_mₑ": 0.51, "effective_density_of_conduction_states_at_300_K_per_cm3": 9.2e+18, "conduction_bottom_at": "Γ", "distance_to_the_next_conduction_band_of_its_spin_eV": 0.48, "hole_mass_mₑ": "over 50", "hole_masses_by_direction_mₑ": {"along a": "over 50", "along b": "over 50", "normal to the ab plane": "over 50"}, "hole_density_of_states_mass_mₑ": 31, "effective_density_of_valence_states_at_300_K_per_cm3": 4.4e+21, "valence_top_at": "Γ", "distance_to_the_next_valence_band_of_its_spin_eV": 0.0}, "ground_state": {"method": "r²SCAN+U", "program": "dft", "energy_above_hull_meV_per_atom": 9, "magnetic_order": "antiferromagnetic"}, "notes_on_the_results": {"notes": ["Holes, whose edge lies at Γ: 69 mₑ along a, 160 along b and 590 normal to the ab plane, with a harmonic mean of 130. Their density-of-states mass, with all bands and valleys, is 31.2 mₑ. At the edge's own wavevector, the next band of its spin lies 0.02 eV lower. Among the states within 0.1 eV of the edge, that vertical distance falls to zero."], "on_the_method": {"known_error": "We have no test on magnets or on bands as narrow as its holes', whose masses depend strongly on the functional and the U, and whose real carriers often hop as small polarons."}}, "run_times": {"this_property": ["r²SCAN+U single point with band energies, 5 runs (44 atoms, 72 k-points, spin-polarised): from 91 s (bands at 40 k-points) to 7.3 min (bands at 320 k-points) on 16 vCPUs (AMD EPYC), summing to 20 min.", "BoltzTraP2, band interpolation and Boltzmann transport (44 atoms, 14 bands, 213 irreducible k-points): 6 s on 4 vCPUs (Intel Xeon).", "Together these used 5.4 vCPU-hours."]}}